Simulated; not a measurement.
{"fragment": "SiH2SiH2", "formula": "Si2H4", "face": "TaSi₂(10-12)", "about": "Part of a network of reactions for the thermal atomic layer deposition of TaSi2 on itself. The slab was cut from the crystal at rev-vdW-DF2's lattice (a = 4.800, c = 6.586 Å), and is 7.6 Å thick, with its lowest 52% of atoms held and Si outermost. In rev-vdW-DF2 it had the lowest surface energy of 24 endings of 6 low-index faces that aren't polar, each in its smallest cell, at chemical potentials midway between those of the film's equilibria with its two neighbouring solids. In rev-vdW-DF2's tests of this slab with Cl, CO and an adatom, a finer k-mesh than the energies' moved an energy of adsorption by up to 0.009 eV (0.6%), a wider cell (where the site was the same) by 0.01 eV (0.7%), and more held layers by 0.06 eV (3.8%), where the percentages are of those energies' mean size.", "method": "Plane-wave PAW DFT. rev-vdW-DF2 made the structures and vibrations, from starts that learned potentials proposed, and r²SCAN+rVV10, optB88-vdW and RPBE are single points on those structures. optB88-vdW is close kin to rev-vdW-DF2, so their agreement shows little, and RPBE has no dispersion, so it binds large fragments too weakly. A star marks what is adsorbed. Each fragment is alone in its cell on a clean face, where a film that grows is crowded and rough. Energies are electronic, with no zero-point energy unless they say so. The slab is Ta27Si60, with its lowest 45 atoms held, in a cell of 1.53 nm² by 25 Å, with a dipole correction. Its k-mesh is 2×2 shifted for structures and 3×3 shifted for energies, which are extrapolated from a Gaussian smearing of 0.2 eV. Each energy had a search for lower electronic states. rev-vdW-DF2's also tested for a magnet, and the other methods have spin only where it found one. Free molecules and solids were relaxed in rev-vdW-DF2 too, in cells and meshes of their own, and each method has one cutoff for them and the slab. Atoms count as bonded within 1.22 times the sum of their covalent radii plus 0.1 Å, and hollows of different stacking aren't told apart. Wavenumbers are with the slab held still, so by the reduced mass the stretch of a bond to one of its atoms is too low, by up to about half where that atom is much the lighter.", "search": "The learned potential PET-MAD relaxed 40 starts, which were made by docking it at random sites. It then tried 16 changes to the lowest. Another learned potential relaxed 96 more starts. DFT relaxed 5 of the proposed structures.", "known_errors": ["Against 9 binding energies of H, O and small molecules on Ru, Rh and Ir, derived from measurements, the mean absolute error was 0.33 eV (29% of the mean size) in rev-vdW-DF2, 0.49 (43%) in r²SCAN+rVV10, 0.33 (29%) in optB88-vdW and 0.29 (25%) in RPBE. In rev-vdW-DF2, all of them were too strong. RPBE's error is mostly that of NH₃ and two alkanes, which it binds too weakly or not at all. In rev-vdW-DF2, 7 differences between them of over 0.2 eV (0.61 on average) were 25% off, and 100% had the right sign. So rev-vdW-DF2 missed our pass mark (0.2 eV and 25%, with differences under 50% off and 85% right in sign). Trends between faces are barely tested. No measured case had a halogen, a precursor or a large ligand, or was on Mo or a compound.", "A random 75 early fragments were searched again, about three times as hard and from another seed. In rev-vdW-DF2 that found a state over 0.1 eV lower (3% of a mean formation energy) in 6 of them, by at most 0.8 eV. The larger ones among them had had about 50 to 65 starts on PET-MAD, where later ones have 112."], "first_starts_that_became_something_else_on_PET-MAD": {"2 SiH2*": 5, "SiH2SiH* + H*": 2, "SiH2* + SiH* + H*": 2}, "in_rev-vdW-DF2": {"bonded": "Si to 1 Si and 1 Ta; Si to 2 Si and 2 Ta; H to 1 Ta", "bonds_to_the_slab_Å": {"Si1–Si(s)": [2.35], "Si1–Ta(s)": [2.68], "Si4–Si(s)": [2.57, 2.61], "Si4–Ta(s)": [2.61, 2.63], "H6–Ta(s)": [1.91]}, "own_bonds_Å": {"Si1–H2": 1.5, "Si1–H3": 1.5, "Si1–Si4": 2.85, "Si4–H5": 1.5, "Si4–H6": 1.75}, "bader_charge_e": -0.38, "bader_charges_e": {"Si1": 1.18, "H2": -0.64, "H3": -0.64, "Si4": 0.84, "H5": -0.61, "H6": -0.53}, "work_function_eV": {"clean": 4.94, "with_it": 4.77}, "d_band_centre_of_the_bonded_atoms_when_clean_eV": 0.62, "largest_move_of_a_slab_atom_Å": 0.18, "wavenumbers_cm-1": "114 157 219 231 285 309 440 477 500 531 582 621 886 977 1420 2093 2109 2113", "poses_and_their_eV_above_it_on_the_structures_mesh": [["Si to 1 Si and 1 Ta; Si to 2 Si and 2 Ta; H to 1 Ta", 0.0], ["Si to 3 Si and 2 Ta; H to 1 Ta (×2); Si to 2 Si and 1 Ta", 0.17], ["Si to 1 Si and 1 Ta; Si to 2 Ta", 0.2], ["Si to 1 Si and 1 Ta (×2); H to 1 Ta (×2)", 0.41], ["Si to 1 Si and 1 Ta; Si to 1 Si and 2 Ta; H to 1 Ta", 0.42]], "structure_Å": "Si1 0.00 0.00 1.31; H2 1.06 -0.20 2.35; H3 -1.27 0.40 2.00; Si4 -0.42 -2.79 0.94; H5 -0.67 -2.76 2.41; H6 1.18 -3.47 1.18; Ta(s) -0.10 -1.16 -1.11; Si(s) 0.78 1.51 -0.31; Ta(s) 1.28 -3.94 -0.67; Si(s) -2.53 -2.19 -0.40; Si(s) -1.10 -5.12 -0.04"}, "run_times": ["a search for a fragment's poses with the learned potential PET-MAD (93 atoms): 312 s on 16 vCPUs (AMD EPYC).", "relaxations with a learned potential, and not DFT (93 atoms): 9 s on one shared H100.", "rev-vdW-DF2 relaxation of a slab, 6 runs (87 to 93 atoms): 36 to 157 s each on 16 vCPUs (AMD EPYC).", "rev-vdW-DF2 single point on a slab, with a search for lower electronic states, 3 runs (87 to 93 atoms): 24 to 485 s each on 16 vCPUs (AMD EPYC).", "r²SCAN+rVV10 single point on a slab, with a search for lower electronic states, 2 runs (87 to 93 atoms): 135 to 261 s each on 16 vCPUs (AMD EPYC).", "optB88-vdW single point on a slab, with a search for lower electronic states, 2 runs (87 to 93 atoms): 43 to 94 s each on 16 vCPUs (AMD EPYC).", "RPBE single point on a slab, with a search for lower electronic states, 2 runs (87 to 93 atoms): 48 to 84 s each on 16 vCPUs (AMD EPYC).", "rev-vdW-DF2 force constants of an adsorbate by finite differences in the DFT code (93 atoms): 786 s on 16 vCPUs (AMD EPYC)."]}